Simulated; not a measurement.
{"property": "migration barrier of a dopant or an impurity", "host": "SiGe", "host_structure": "ordered zinc-blende", "guest": "In", "defect": "interstitial In", "charge": 1, "unpaired_electrons": 0, "choice_of_charge": "A rough first look in r²SCAN tried the charges +3 and +1. This one was taken as the lowest of those over part of the gap. It needn't be the stable one at a given Fermi level.", "definition": "The highest point of the lowest path that was found on which the guest can travel without end in at least one direction, counted from the defect's lowest form (a form is a relaxed local minimum), at a fixed charge and spin. As for diffusion in equilibrium, the path needn't pass through that form, though a guest that starts there has to get out of it first. The guest may take a host atom's site while that atom stays beside it (within 3.3 Å for the lowest form, unless the path has a lower one, and about 4.7 Å on the way, or 0.3 Å more in the larger cell). It leaves out the energy to form the defect, and any trapping at others.", "method": "Plane-wave PAW DFT in our DFT code, on the host's r²SCAN lattice, with the supercell fixed and all atoms free. Forms were relaxed from many starts and joined by climbing-image elastic bands, in r²SCAN at 420 eV, in 64 sites with 2×2×2 k-points. The search then went on from its low forms and hops in 216 sites with one mean-value k-point. In all it took 232 relaxations and 182 bands in r²SCAN. r²SCAN's barrier is from single points on the deciding structures, at 520 eV with 2×2×2 k-points. HSE06's adds to each of those the change from r²SCAN to HSE06 in the 64-site cell, where both relaxed the forms and the bands. HSE06 had no search of its own. The barrier has no spin polarisation. Single points at 420 eV, with the searches' k-points, then tested the lowest form and the highest saddle against r²SCAN's triplet and, if that lay under 2.5 eV above, against a start with opposite spins. Warnings about magnetism can come from those. A charged cell has a uniform background, and no correction, which would nearly cancel in a barrier. There is no zero-point, thermal, spin–orbit or added dispersion term.", "known_errors": "Against measured barriers of interstitials, r²SCAN missed 13 in covalent semiconductors, mostly silicon, by 0.11 eV on average (at worst 0.75 too low); 5 of H, Li and He in TiO₂, SnO₂ and In₂O₃ by 0.42 eV on average (at worst 1.15 too low); and 10 loosely measured ones, most in nitrides, by 0.43 eV on average (at worst 1.15 too low). HSE06 did about as well. None was of a halogen or in HfO₂, ZrO₂ or Al₂O₃, and a measured barrier can include trapping or be along a harder direction. The search can miss a lower form or path. A second one, with other random starts and twice the effort, moved 3 of 97 barriers by over 0.1 eV. VASP, on the same structures, came within 0.02 eV of 18 r²SCAN barriers of closed-shell defects in hosts with a gap, on average, and 0.11 at worst.", "doubts": ["Some of these results are doubtful; see the notes after them."], "migration_barrier_eV": {"r2SCAN": 1.45, "HSE06": 1.59}, "r2SCAN_barrier_is_for_travel": "in all three dimensions", "directions": {"about": "These are r²SCAN's as relaxed, and those by extent count from form A. Directions and planes are in the conventional cell, and stand for their equivalents, which together may span more dimensions than one path does. All but the lowest had a lighter search, and so are upper bounds.", "r2SCAN_barriers_by_extent_of_travel_eV": {"in all three dimensions": 1.46}, "if_it_never_rests_on_a_host_site": {"r2SCAN_barrier_eV": 1.43, "from_a_form_whose_r2SCAN_energy_is_eV": 0.56, "which_is": "In between the sites. Nearest to the guest are 4 Si at 2.59 Å and 6 Ge at 2.88 to 2.89 Å."}}, "path": {"about": "Structures and energies here are r²SCAN's as relaxed, before the final single points, and energies count from form A. A letter stands for all of a form's copies by symmetry, and a hop may be taken either way. Up to five of the lowest forms are listed, with those on the path. Other atoms than those named may lie well off their sites.", "forms": {"A": {"r2SCAN_energy_eV": 0.0, "is": "In 0.5 Å from a site of Si, with a displaced Ge atom 2.5 Å from it, and a host atom on another element's site. Nearest to the guest are 2 Ge at 2.47 to 2.54 Å, 1 Si at 2.73 Å and 2 Ge at 2.76 to 2.78 Å."}, "B": {"r2SCAN_energy_eV": 0.12, "is": "In 0.4 Å from a site of Si, with a displaced Si atom 2.5 Å from it. Nearest to the guest are 1 Ge at 2.48 Å, 1 Si at 2.52 Å and 3 Ge at 2.73 to 2.74 Å."}, "C": {"r2SCAN_energy_eV": 0.38, "is": "In on a site of Ge, with a displaced Ge atom 2.7 Å from it. Nearest to the guest are 2 Si at 2.49 to 2.50 Å, 2 Si at 2.72 Å and 1 Ge at 2.74 Å."}, "D": {"r2SCAN_energy_eV": 0.42, "is": "In on a site of Ge, with a displaced Si atom 2.7 Å from it, and a host atom on another element's site. Nearest to the guest are 4 Si at 2.49 to 2.72 Å and 1 Ge at 2.52 Å."}, "E": {"r2SCAN_energy_eV": 0.43, "is": "In on a site of Si, with a displaced Ge atom 2.8 Å from it, and a host atom on another element's site. Nearest to the guest are 2 Ge at 2.53 Å, 1 Si at 2.72 Å and 2 Ge at 2.76 Å."}, "F": {"r2SCAN_energy_eV": 0.56, "is": "In between the sites. Nearest to the guest are 4 Si at 2.59 Å and 6 Ge at 2.88 to 2.89 Å."}}, "hops": [{"hop": 1, "between": ["F", "B"], "largest_moves": "In by 2.3 Å and Si by 2.0 Å", "r2SCAN_energies_along_it_eV": [0.56, 0.94, 1.46, 1.01, 0.62, 0.3, 0.14], "is_the_highest": true}], "a_sequence_of_hops_that_repeats": [1, 1], "at_the_highest_saddle": "Nearest to the guest are 4 Si at 2.55 to 2.84 Å, 1 Ge at 2.56 Å and 4 Ge at 2.92 to 3.03 Å.", "r2SCAN_top_of_the_lowest_path_found_that_passes_through_A_as_relaxed_eV": 1.73}, "other_spins_with_energies_over_this_lowest_form": [{"unpaired_electrons": 2, "lowest_form_eV": {"r2SCAN_in_the_smaller_cell": 1.2}, "top_of_its_path_eV": {"r2SCAN_in_the_smaller_cell": 1.58}}], "r2SCAN_as_relaxed_by_sites_in_the_supercell_eV": {"64": 1.4, "216": 1.46, "64, for the larger cell's form and saddle": 1.4}, "structures": {"about": "The cells are the host's r²SCAN ones. The atoms are those within 4.5 Å of the guest, in Å from it, as r²SCAN relaxed them. The saddle needn't lie beside the lowest form.", "space_group": "F-43m (216)", "conventional_cell_ang": [[5.545, 0.0, 0.0], [0.0, 5.545, 0.0], [0.0, 0.0, 5.545]], "supercell_ang": [[0.0, 0.0, 16.635], [16.635, 0.0, 0.0], [0.0, 16.635, 0.0]], "lowest_form": ["In 0.00 0.00 0.00", "Ge 1.45 -1.43 -1.40", "Ge -1.44 1.47 1.48", "Si -1.73 1.75 -1.17", "Ge -1.73 -1.23 1.77", "Ge 1.24 1.74 1.77", "Si -0.23 -2.61 -2.58", "Si 2.62 0.25 -2.57", "Si 2.63 -2.61 0.29", "Si -3.02 0.28 -2.48", "Si -0.26 3.04 -2.48", "Si -3.05 -2.54 0.28", "Si 2.56 3.06 0.28", "Si -0.23 -2.54 3.09", "Si 2.56 0.25 3.09", "Ge -1.62 -1.12 -3.86", "Ge 1.14 1.63 -3.86", "Ge -1.62 -3.90 -1.10", "Ge 3.92 1.63 -1.10", "Si -3.10 3.11 0.25", "Ge 1.15 -3.91 1.67", "Ge 3.92 -1.13 1.67", "Si -3.11 0.24 3.15", "Si -0.22 3.12 3.15"], "highest_saddle": ["In 0.00 0.00 0.00", "Si -1.78 0.33 -1.80", "Ge 0.37 2.51 0.37", "Si 1.76 0.96 1.74", "Si -1.24 -2.00 1.54", "Si 1.57 -2.00 -1.26", "Ge -2.82 -0.73 0.17", "Ge 0.19 -0.74 -2.83", "Ge 0.19 -0.54 2.96", "Ge 2.97 -0.54 0.18", "Ge 0.17 -3.40 0.15", "Si 1.64 3.66 -1.23", "Si -1.21 3.67 1.63", "Si -4.01 0.82 1.54", "Si 1.56 0.82 -4.03", "Ge -2.67 2.30 -2.68", "Ge -2.59 2.19 2.92", "Ge 2.94 2.19 -2.60"]}, "notes_on_the_results": {"doubts": ["In r²SCAN the search met a form with two or more host atoms on other elements' sites, 1.3 eV under the path's top. It doesn't follow such forms, and a path through them could be lower."]}, "warnings_in_any_run_including_those_set_aside": {"cutoff_below_recommended": "The cutoff of 420 eV is below the recommended 500 eV.", "neb_end_point": "The last end point has a residual force of 0.11 eV/Å, so the barrier from this end point is underestimated.", "lost_moment": "An atom or the cell lost its initial magnetic moment.", "changed_spin": "The magnetic moment of an atom or the cell changed by 0.1 Bohr magnetons between two SCF runs.", "neb_electronic_states": "The barrier may be based on energies from two different electronic states.", "excitonic_instability": "This calculation may have missed a lower-energy state that has a band gap or unpaired electrons.", "gap_may_close": "The band gap may be spurious or overestimated because this calculation uses exact exchange with too few k-points."}, "run_times": ["a first look at one charge, with several r²SCAN relaxations side by side, in our DFT code (65 atoms): 394 s on 16 vCPUs (AMD EPYC).", "a stretch of the search, which is many r²SCAN relaxations and elastic bands, in our DFT code, 16 runs (65 to 217 atoms): 2,488 to 6,904 s each on 16 vCPUs (AMD EPYC).", "r²SCAN single point, in our DFT code, 6 runs (65 atoms): 24 to 54 s each on 16 vCPUs (AMD EPYC, Intel Xeon).", "r²SCAN single point, at the higher cutoff and on the finer mesh, in our DFT code, 6 runs (217 atoms): 337 to 426 s each on 16 vCPUs (AMD EPYC).", "relaxations in r²SCAN and then in HSE06, in our DFT code, 2 runs (65 atoms): 156 to 192 s each on 16 vCPUs (AMD EPYC).", "elastic bands in r²SCAN and then in HSE06, with their ends' relaxations, in our DFT code, 4 runs (65 atoms): 735 to 997 s each on 16 vCPUs (AMD EPYC).", "HSE06 single point, in our DFT code (65 atoms): 207 s on 16 vCPUs (AMD EPYC).", "r²SCAN single points that test a closed shell against spin-polarised states, in our DFT code (217 atoms): 700 s on 16 vCPUs (AMD EPYC).", "r²SCAN and HSE06 single points that test a closed shell against spin-polarised states, in our DFT code, 2 runs (65 atoms): 944 to 1,183 s each on 16 vCPUs (AMD EPYC)."]}